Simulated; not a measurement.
{"formula": "Hf6NiRh5", "space_group": "Immm", "property": "relaxed structure and formation energy", "method": {"name": "r²SCAN", "program": "dft", "known_error": "On alloys and other crystals with few anions or none in our tests, it missed measured formation enthalpies by 0.05 eV per atom and volumes by 1.5% on average. Its competing phases and elements may have used any of our builds. Put on one zero, their energies agreed within 0.13 meV per atom in nine of ten, but about one magnetic run in fifty ended in another state."}, "notes": ["A learned potential took the relaxation's first steps, and DFT finished it. No distortion of lower symmetry was looked for, except any that an order of spins or orbitals brings, so the crystal may be unstable against one.", "The values with spin–orbit coupling rest on a further run, with no atom moved. All the others leave it out.", "The hull is built from a list of measured and predicted phases of these elements, in the same method. Most of those were relaxed by a learned potential and then loosely by DFT, which in a few left the potential's cell as it was.", "In our tests the cohesive energies of 22 transition metals missed by 0.4 eV per atom on average, and a compound carries its elements' errors in proportion.", "The states at the Fermi level are averaged over about 0.1 eV.", "A label such as Hf1 counts that element's sites, in the structure's order.", "The formation energy is relative to hcp Hf, ferromagnetic fcc Ni and fcc Rh.", "Our list of phases has no other structure of this formula, so none was compared."], "values": {"formation_energy_eV_per_atom": -0.799, "energy_above_hull_meV_per_atom": 73, "cohesive_energy_eV_per_atom": 6.63, "band_gap_eV": 0.0, "states_at_fermi_level_per_eV_per_atom": 0.63, "unenhanced_sommerfeld_coefficient_mJ_per_K2_per_mol_of_atoms": 1.48, "density_g_per_cm3": 13.38, "volume_Å3_per_atom": 17.01, "magnetic_order": "none", "formation_energy_with_spin_orbit_eV_per_atom": -0.806, "band_gap_with_spin_orbit_eV": 0.0, "states_at_fermi_level_with_spin_orbit_per_eV_per_atom": 0.64, "dimensions_of_bonding": 3, "is_polar": false, "nearest_neighbours_Å": {"Hf–Rh": 2.74, "Hf–Ni": 2.77}, "neighbours": {"Hf1": "2 Ni at 2.77 Å, 6 Rh (2 at 2.78, 2 at 2.83 and 2 at 2.92 Å) and 6 Hf (1 at 3.17, 4 at 3.20 and 1 at 3.38 Å)", "Hf2": "7 Rh at 2.74 to 2.89 Å, 1 Ni at 2.77 Å and 6 Hf (3 at 3.20, 2 at 3.28 and 1 at 3.34 Å)", "Ni": "8 Hf at 2.77 Å and 6 Rh (2 at 3.27 and 4 at 3.34 Å)", "Rh1": "8 Hf (4 at 2.81 and 4 at 2.83 Å), 4 Rh at 3.17 Å and 2 Ni at 3.27 Å", "Rh2": "8 Hf (2 at 2.74, 4 at 2.78 and 2 at 2.92 Å) and 4 Rh (2 at 3.17 and 2 at 3.28 Å)", "Rh3": "8 Hf (2 at 2.78, 4 at 2.82 and 2 at 2.89 Å) and 6 Rh (4 at 3.17 and 2 at 3.28 Å)"}, "lowest_mixture_of_other_formulas": [{"formula": "HfRh", "space_group": "Cmcm", "share_of_atoms": 0.833, "formation_energy_eV_per_atom": -0.946, "structure_is_by_analogy": true}, {"formula": "HfNi", "space_group": "Cmcm", "share_of_atoms": 0.167, "formation_energy_eV_per_atom": -0.5, "structure_is_from": "the Materials Project"}], "energy_above_that_mixture_meV_per_atom": 73}, "structure": {"cell": {"a": 4.537, "b": 6.548, "c": 13.742}, "sites": [["Hf", "4g", 0, 0.2418, 0], ["Hf", "8l", 0, 0.2553, 0.336], ["Ni", "2b", 0, 0.5, 0.5], ["Rh", "2c", 0.5, 0.5, 0], ["Rh", "4i", 0, 0, 0.1783], ["Rh", "4j", 0.5, 0, 0.3393]], "relaxed_in": "r²SCAN", "before_relaxation": {"source": "a calculated one from the Alexandria database", "space_group": "Immm", "cell": {"a": 4.594, "b": 6.548, "c": 13.803}, "sites": [["Hf", "4g", 0, 0.2427, 0], ["Hf", "8l", 0, 0.2542, 0.3359], ["Ni", "2b", 0, 0.5, 0.5], ["Rh", "2c", 0.5, 0.5, 0], ["Rh", "4i", 0, 0, 0.1753], ["Rh", "4j", 0.5, 0, 0.337]]}}, "notes_on_the_results": {"notes": ["No lower state came from starting with parallel spins."]}, "run_times": {"relaxation_and_ground_state": ["The learned potential PET-OMat, first guess at the structure, which DFT may not use (12 atoms): 10 s on 4 vCPUs (AMD EPYC).", "r²SCAN single point, 4 runs (12 atoms): from 14 s (160 k-points, light settings) to 52 s (160 k-points, spin-polarised, light settings) on 4 vCPUs, summing to 2.2 min.", "r²SCAN single point (12 atoms, 480 k-points): 13 s on 16 vCPUs (Intel Xeon).", "r²SCAN relaxation, 2 runs (12 atoms): 34 s (480 k-points, 5 steps) and 35 s (192 k-points, 6 steps) on 16 vCPUs (Intel Xeon).", "r²SCAN single point with band energies (12 atoms, 240 k-points, bands at 193 k-points): 66 s on 16 vCPUs (Intel Xeon).", "r²SCAN single point with density of states (12 atoms, 135 k-points, 1,080-point k-mesh for the density of states): 30 s on 16 vCPUs (Intel Xeon).", "r²SCAN+SOC single point with density of states (12 atoms, 135 k-points, 1,080-point k-mesh for the density of states): 67 s on 16 vCPUs (Intel Xeon).", "Together these used 75 vCPU-minutes."]}}